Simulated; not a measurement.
{"formula": "Rb7NbAs4", "space_group": "Pmn2_1", "property": "Bader charges", "method": {"name": "r²SCAN+rVV10, with Bader's analysis of the density", "program": "our DFT code", "known_error": "In our tests on over 100 crystals, our DFT code's and VASP's mean charges of an element differed by 0.01 e in the median, and by about 0.3 e at most, in perchlorates, where our DFT code's match a calculation with all the electrons."}, "notes": ["Sites are numbered by element in the order of the structure's list, and are given only where an element's atoms differ by 0.05 e or more.", "A Bader charge is not an oxidation state: in a salt it's usually smaller, and in an alloy it also counts how the atoms share the space.", "Our own script averages the atoms' charges, and gives any maximum of the density on a bond between two like atoms of a non-metal or metalloid to those atoms.", "The remaining notes are on the crystal's structure and ground state.", "The gap in r²SCAN+rVV10 is typically 20 to 30% too narrow, by our tests."], "structure": {"cell": {"a": 10.504, "b": 9.487, "c": 8.528}, "sites": [["Rb", "2a", 0, 0.0385, 0], ["Rb", "2a", 0, 0.3439, 0.2059], ["Rb", "2a", 0, 0.9107, 0.4694], ["Rb", "4b", 0.208, 0.5337, 0.4896], ["Rb", "4b", 0.2116, 0.1675, 0.6647], ["Nb", "2a", 0, 0.6787, 0.8676], ["As", "2a", 0, 0.423, 0.7921], ["As", "2a", 0, 0.6868, 0.1591], ["As", "4b", 0.199, 0.8068, 0.7747]], "relaxed_in": "r²SCAN+rVV10", "starting_structure": "a measured one from the Crystallography Open Database"}, "values": {"mean_charges_e": {"Rb": 0.72, "Nb": 1.33, "As": -1.59}, "charges_of_unlike_sites_e": {"As1": -1.57, "As2": -1.54, "As3": -1.62}, "mean_basin_volumes_Å3": {"Rb": 30.6, "Nb": 18.1, "As": 48.2}}, "ground_state": {"method": "r²SCAN+rVV10", "program": "our DFT code", "energy_above_hull_meV_per_atom": 0, "magnetic_order": "none"}, "run_times": {"this_property": ["Our DFT code, r²SCAN+rVV10 single point with Bader charges (24 atoms, 54 k-points): 43 s on 16 vCPUs (AMD EPYC)."]}}